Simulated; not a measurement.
{"formula": "Ba3Sr", "space_group": "P2/m", "property": "magnetic ground state among collinear orders", "method": {"name": "r²SCAN", "program": "dft", "known_error": "On metals with no moment on V to Ni or in an f shell in our tests, it told rightly whether a magnet has a net moment or is an antiferromagnet in 4 of 7, gave moments to 7 of 18 that have no magnetic order, and made weak magnets' moments several times too large. Its competing phases and elements may have used one too. Put on one zero, their energies agreed within 0.13 meV per atom in nine of ten, but about one magnetic run in fifty ended in another state."}, "notes": ["The moments are spins alone, and a site's is that within a sphere whose radius is about 0.4 of its atom's shortest bond.", "A label such as Ba1 counts that element's sites, in the structure's order."], "caution": "Some of these results are doubtful; see the notes after them.", "values": {"magnetic_order": "antiferromagnetic", "kind_of_order_is_decided_in_this_method": true, "net_moment_μB_per_formula_unit": 0.0}, "structure": {"cell": {"a": 4.338, "b": 7.161, "c": 16.474, "beta": 96.17}, "sites": [["Ba", "2m", 0.2921, 0, 0.7531], ["Ba", "2n", 0.0833, 0.5, 0.3747], ["Ba", "2n", 0.3687, 0.5, 0.1231], ["Sr", "1a", 0, 0, 0], ["Sr", "1g", 0.5, 0, 0.5]], "relaxed_in": "r²SCAN", "starting_structure": "a calculated one from the Alexandria database"}, "ground_state": {"method": "r²SCAN", "program": "dft", "energy_above_hull_meV_per_atom": 0}, "notes_on_the_results": {"notes": ["By their coarse meshes of k-points, the list's energies can be several meV off.", "The crystal's relaxation began in space group P2/m with 4 atoms in the primitive cell, and didn't keep that symmetry.", "Spins are parallel out to 4.34 Å, and opposed in all of the Ba1–Ba2 pairs at 4.38 Å and in all at 5.08 Å. DFT often gives a metal weak moments that the real one lacks, so this one's may not be real.", "This is the lowest state found from ten collinear starts. The list's distances and energies, per magnetic atom, are from rougher runs with fewer k-points, on the structure relaxed from parallel spins. With the two compared states relaxed and with the full k-points, this state lies 25 meV per magnetic atom below the state whose large Ba spins are parallel. The list leaves out the state without moments, which lies at +34. The atoms that count as magnetic here are 2/3 of the Ba.", "This order ends lower than in the list, after a relaxation that strains the crystal by up to 3.3% and shifts atoms by up to 0.19 Å."]}}